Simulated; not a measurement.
{"formula": "AgPtPS2", "space_group": "Cmc2_1", "property": "electric field gradients and quadrupole couplings", "method": {"name": "r²SCAN", "program": "dft", "known_error": "In our tests on 74 crystals, 83 quadrupole couplings of various elements lay typically 10% from the measured ones, and within 25% four times in five, though small ones can be far off."}, "notes": ["The gradients are for atoms at rest. Vzz is the tensor's principal value of largest size. A coupling is the size of eQVzz/h, for the isotope's tabulated quadrupole moment Q (Stone, IAEA, INDC(NDS)-0833, 2021). A site's number counts its element's sites in the structure's order.", "Spin–orbit coupling is left out, which can move the gradients at and beside Pt. In our tests it moved some heavy elements' by next to nothing, and Bi's in Bi₂Se₃ by over half.", "The remaining notes are on the crystal's structure and ground state.", "r²SCAN puts Cu's and Ag's filled d levels too high, so such a compound's gap is typically 0.6 to 1.1 eV too narrow, and can close."], "structure": {"cell": {"a": 3.687, "b": 17.321, "c": 5.755}, "sites": [["Ag", "4a", 0, 0.0349, 0], ["Pt", "4a", 0, 0.311, 0.0117], ["P", "4a", 0, 0.2682, 0.4057], ["S", "4a", 0, 0.1011, 0.6066], ["S", "4a", 0, 0.3645, 0.6268]], "relaxed_in": "r²SCAN", "starting_structure": "a calculated one, made by putting other elements into a structure from the Materials Project or the Crystallography Open Database and relaxing it with the learned potential PET-OMat"}, "values": {"sites": {"Ag": {"Vzz_1e21_V_per_m2": -10.1, "asymmetry": 0.79}, "Pt": {"Vzz_1e21_V_per_m2": null}, "P": {"Vzz_1e21_V_per_m2": 5.06, "asymmetry": 0.02}, "S1": {"Vzz_1e21_V_per_m2": -14.7, "asymmetry": 0.21, "Vzz_axis": "at 59° to its shortest bond (to Ag)", "isotope": "33S", "quadrupole_coupling_size_MHz": 24.7, "highest_NQR_line_MHz": 12.4}, "S2": {"Vzz_1e21_V_per_m2": -17.1, "asymmetry": 0.65, "Vzz_axis": "along a", "isotope": "33S", "quadrupole_coupling_size_MHz": 28.6, "highest_NQR_line_MHz": 15.3}}}, "ground_state": {"method": "r²SCAN", "program": "dft", "energy_above_hull_meV_per_atom": 10, "magnetic_order": "none"}, "notes_on_the_results": {"notes": ["In 10²¹ V/m², Vzz comes out as −5.82 (asymmetry 0.45) at Pt. That isn't given as a value, since it's what is left of large parts that cancel, on which our codes have disagreed.", "By Löwdin's projections, S1's p orbital along the axis of Vzz holds 1.80 electrons, and the two across it 1.48 each on average; S2's p orbital along the axis of Vzz holds 1.80 electrons, and the two across it 1.38 each on average. These counts move charge from anions to cations, so they compare only between sites with like neighbours, and to about 0.03 electron. In our tests such counts followed large changes of a gradient, but not always those of about 10%."]}, "run_times": {"this_property": ["r²SCAN single point with electric field gradients (10 atoms, 240 k-points): 42 s on 4 vCPUs (Intel Xeon).", "r²SCAN single point (10 atoms, 240 k-points): 61 s on 4 vCPUs (Intel Xeon).", "Together these used 6.9 vCPU-minutes."]}}